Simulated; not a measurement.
{"formula": "Ca5AuIn4", "space_group": "P4/mmm", "property": "optical response and colour of a metal", "method": {"name": "r²SCAN", "program": "dft", "known_error": "In our tests on 21 metals, its reflectance near 633 nm missed the measured one by 4 percentage points in the median, but by 19 to 28 in copper, TiN and AuAl₂, and in an earlier test by 38 in VN."}, "notes": ["The spectrum is that of independent particles, without local fields or spin–orbit coupling. The free electrons' damping isn't calculated, but taken as 0.1 eV. The transitions between bands are smeared by 0.1 eV, and their lifetimes, which would smooth peaks and dips, are left out.", "A reflectance is a flat surface's at normal incidence, and the colour is that of its mirror reflection in daylight. They and ε are means over polarisations. The film is free-standing and has that mean ε, and the sunlight is AM1.5G. The sphere is far smaller than the wavelength, and a value for a range is a mean over photon energy. The dip is the lowest clear local minimum from 390 to 750 nm, and its place is only rough.", "The lowest plasmon is taken as the first energy at which ε₁ rises through zero with an ε₂ under 2, or under 5 if that zero is sharp. The strongest peak of energy loss can lie far higher. Over 8 eV ε₁ often grazes zero, so the plasmon can be many eV wide, and another zero could have counted. Its energy hasn't been tested against measurement."], "values": {"unscreened_plasma_energy_of_free_electrons_eV": 5.66, "least_unscreened_plasma_energy_over_polarisations_eV": 5.15, "polarisation_of_plasmon_and_onset": "across c", "lowest_plasmon_eV": 10.72, "interband_onset_eV": null, "reflectance_percent": {"450 nm": 55, "550 nm": 57, "633 nm": 66, "650 nm": 67}, "permittivity_at_633_nm": {"ε1": -8.5, "ε2": 9.3}, "dip_in_reflectance": {"wavelength_nm": 510, "reflectance_percent": 51}, "interband_ε2": {"0.5 eV": 47, "0.75 eV": 23, "1 eV": 13, "1.25 eV": 14, "1.5 eV": 15, "2 eV": 8.8, "3 eV": 7.3, "5 eV": 4.5}, "plasmonic_quality_−ε1/ε2_at_633_nm": 0.92, "colour_CIELAB": {"L*": 81, "a*": 6, "b*": 4, "C*": 8}, "sunlight_absorbed_by_an_opaque_piece_percent": 31, "daylight_through_a_10_nm_film_percent": 42, "width_of_hyperbolic_range_eV": 0.0, "absorption_of_a_small_sphere_in_water_um2_per_um3": {"400 to 700 nm": 29, "700 to 1350 nm": 5.5}, "mean_interband_ε2_from_800_to_2500_nm": 20}, "structure": {"cell": {"a": 3.771, "c": 19.156}, "sites": [["Ca", "1a", 0, 0, 0], ["Ca", "2g", 0, 0, 0.2049], ["Ca", "2g", 0, 0, 0.4107], ["Au", "1d", 0.5, 0.5, 0.5], ["In", "2h", 0.5, 0.5, 0.1032], ["In", "2h", 0.5, 0.5, 0.306]], "relaxed_in": "r²SCAN", "starting_structure": "a calculated one from the Alexandria database"}, "ground_state": {"method": "r²SCAN", "program": "dft", "energy_above_hull_meV_per_atom": 23, "magnetic_order": "none"}, "notes_on_the_results": {"notes": ["The free electrons' plasma energy is 5.66 eV (5.9 across c and 5.1 along c). The plasmon is given for light polarised across c, where the crystal conducts best. With the transitions between bands, the lowest plasmon lies at 10.72 eV, where that polarisation's ε₁ rises through zero and ε₂, with the free electrons' part, is 0.44.", "Up to 8 eV, the mean ε₂ of the transitions between bands has a local peak of 3.1 at 7.4 eV. For light polarised across c, the ε₂ of the transitions between bands is already over 1 at 0.3 eV, the lowest energy that is looked at, so no onset is given. A clear window, in which it stays under 1 just above the plasmon, is looked for only where the plasmon lies under 5 eV.", "At 633 nm, by axis, ε is −9.8 + 7.8i across c and −5.8 + 12i along c. Depending on the polarisation, it reflects 70% across c and 57% along c, a contrast of 13 points.", "The absorption of a small sphere of it in water has no strong, clear peak between 0.5 and 5 eV, but rises to 107 μm² per μm³ by 5 eV. The sphere's plasmon needs ε₁ near −3.5 and a small ε₂."]}, "run_times": {"this_property": ["r²SCAN single point with independent-particle optics (10 atoms, 256 k-points, 128-point k-mesh for the optics, 166 bands, k·p interpolation between the k-points): 99 s on 4 vCPUs (AMD EPYC)."]}}